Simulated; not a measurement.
{"formula": "Cs2NpI4Cl2", "space_group": "C2/m", "property": "orbital make-up of the electronic states", "method": {"name": "r²SCAN+U (U = 1 eV on Np), with Löwdin's projections of the states", "program": "dft", "known_error": "We haven't tested it with a U on an f shell, and without a U another choice of orbitals often changes a share by 10 to 60% of itself, and typically moves a centre by 0.1 eV, or by 0.3 for an early metal's d and 0.7 for a metal's p."}, "notes": ["The DFT code projects the states on free atoms' orbitals, made orthogonal by Löwdin's method, and our own script averages over energy, so counts and shares are approximate.", "A shell's centre is the mean energy of the middle 80% of its filled states, over all its element's atoms, and its marks are the means around their 10% and 90% points. Its count includes its share of the bonds, so a formally empty shell has one too.", "Energies are from the valence-band top, and states are counted down to −12 eV, or −17 for Cs 5p, Np 6d, I 5p and Cl 3p. A shell may have gaps between its marks, so its centre is a mean and needn't be a level. Weight in a distant band can pull a mark far out, and the centre too.", "The U lowers the filled states of the shell that it acts on and raises the empty ones, so these figures depend on its size.", "In reality the 5f states of Np are much changed by spin–orbit coupling and by correlation, which are left out, so their figures are only a rough guide.", "The shares of the highest filled and the lowest empty state are means over any states that are degenerate with them. Those within 0.3 eV can differ, since a flatter band nearby can outweigh that state.", "The rest of the states lies in shells that aren't named, such as most elements' outer s, or in no orbital, as between the atoms. Most metals' empty p shells aren't projected on, so their neighbours' counts and shares take in part of that weight.", "The empty d shell of Cs isn't projected on, so the other atoms' shares take in part of that weight.", "The d shell of Np is wide enough to take in part of the neighbours' states, so its weight in the filled states can be too high.", "These states are calculated without spin–orbit coupling, which would split Cs 5p and I 5p.", "The remaining notes are on the crystal's structure and ground state.", "The ground state's moments on neptunium are the spins alone, without the orbital moments that spin–orbit coupling brings. The real moments on neptunium, and their order, may be quite different, or they may vanish.", "r²SCAN+U can choose the wrong magnetic order, or give one to a crystal that really has none."], "caution": "The crystal's structure or ground state is in some doubt; see the notes after the results.", "structure": {"cell": {"a": 13.666, "b": 8.477, "c": 6.829, "beta": 98.2}, "sites": [["Cs", "4i", 0.3393, 0, 0.7036], ["Np", "2a", 0, 0, 0], ["I", "8j", 0.101, 0.2538, 0.7907], ["Cl", "4i", 0.1478, 0, 0.281]], "relaxed_in": "r²SCAN+U (U = 1 eV on Np)", "starting_structure": "a calculated one from the Alexandria database"}, "values": {"filled_shells": {"Cs 5p": {"electrons_per_atom": 6.0, "centre_eV": -7.24, "lower_mark_eV": -7.3, "upper_mark_eV": -7.2}, "Np 6d": {"electrons_per_atom": 2.3, "centre_eV": null, "lower_mark_eV": null, "upper_mark_eV": -1.2}, "Np 5f": {"electrons_per_atom": 3.9, "centre_eV": -1.3, "lower_mark_eV": -2.2, "upper_mark_eV": -0.5}, "I 5p": {"electrons_per_atom": 5.4, "centre_eV": -0.98, "lower_mark_eV": -2.1, "upper_mark_eV": -0.3}, "Cl 3p": {"electrons_per_atom": 5.4, "centre_eV": -2.26, "lower_mark_eV": -3.2, "upper_mark_eV": -1.1}}, "shares_within_0.3_eV_of_the_valence_band_top_percent": {"I 5p": 90, "Np 5f": 6, "Cl 3p": 3, "Np 6d": 1, "the rest": 1}, "shares_within_0.3_eV_of_the_conduction_band_bottom_percent": {"Np 5f": 82, "I 5p": 11, "Cl 3p": 6, "the rest": 2}, "shares_of_the_highest_filled_state_percent": {"I 5p": 92, "Np 5f": 8}, "shares_of_the_lowest_empty_state_percent": {"Np 5f": 85, "I 5p": 11, "Cl 3p": 2, "the rest": 2}}, "ground_state": {"method": "r²SCAN+U", "program": "dft", "energy_above_hull_meV_per_atom": 23, "magnetic_order": "antiferromagnetic"}, "notes_on_the_results": {"notes": ["Part of Np 6d lies far down, among the s bands, which pull its lower mark down to −12.5 eV, and can pull its centre too, which comes out at −3.44 eV, so neither is given as a value.", "The highest energy at which Cs 5p holds most of the states is −7.19 eV, and the next band begins 3.75 eV above that.", "The remaining notes are on the crystal's structure and ground state.", "The electrons with a U may settle in several states, and this is the lowest that a search found in this cell."]}, "run_times": {"this_property": ["r²SCAN+U single point with density of states (18 atoms, 36 k-points, 288-point k-mesh for the density of states, spin-polarised): 7.0 min on 16 vCPUs (Intel Xeon)."]}}